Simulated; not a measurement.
{"formula": "YAg2Au4Al", "space_group": "R-3m", "property": "Mössbauer parameters", "of": {"nucleus": "197Au"}, "method": {"name": "r²SCAN", "program": "dft", "known_error": "Those of linear gold(I) were 11 to 38% too small, and those of square-planar gold(III) up to 1.9 mm/s off, most of all where the measured one is near zero."}, "notes": ["Spin–orbit coupling is left out, which can move the gradients at and beside Au. In our tests it moved some heavy elements' by next to nothing, and Bi's in Bi₂Se₃ by over half.", "The line was fitted to shifts from −1.47 to +2.45 mm/s, so one outside that range may be further off."], "caution": "Some of these results are doubtful; see the notes after them.", "values": {"sites": {"Au1": {"isomer_shift_mm_per_s": null, "quadrupole_splitting_mm_per_s": 0.7, "Vzz_1e21_V_per_m2": 6.62, "asymmetry": 0, "Vzz_axis": "along c (along its bonds to Ag and Y)"}, "Au2": {"isomer_shift_mm_per_s": null, "quadrupole_splitting_mm_per_s": -0.06, "Vzz_1e21_V_per_m2": -0.6, "asymmetry": 0, "Vzz_axis": "along c (towards a neighbouring Al)"}}}, "structure": {"cell": {"a": 4.735, "c": 22.79}, "sites": [["Y", "3a", 0, 0, 0], ["Ag", "6c", 0, 0, 0.2564], ["Au", "6c", 0, 0, 0.1333], ["Au", "6c", 0, 0, 0.3872], ["Al", "3b", 0, 0, 0.5]], "relaxed_in": "r²SCAN", "starting_structure": "a calculated one from the Alexandria database"}, "ground_state": {"method": "r²SCAN", "program": "dft", "energy_above_hull_meV_per_atom": 93, "magnetic_order": "none"}, "notes_on_the_results": {"notes": ["The parameters are for atoms at rest. Velocities are for the γ ray of 77.3 keV. The splitting has the sign of eQVzz, for the ground level's tabulated quadrupole moment Q of +547 mb (Stone, IAEA, INDC(NDS)-0833, 2021). A site's number counts its element's sites in the structure's order.", "At Au1 the isomer shift comes out as +2.37 mm/s.", "At Au2 the isomer shift comes out as +5.05 mm/s.", "At Au2, a coarser mesh of k-points changes the quadrupole splitting by 0.01 mm/s.", "By Löwdin's projections in the DFT code, Au1's d orbitals hold 9.70 electrons, and dxy + dx²−y² − (dxz + dyz)/2 − dz² is 0.00, with z along the axis of Vzz; Au2's d orbitals hold 9.66 electrons, and dxy + dx²−y² − (dxz + dyz)/2 − dz² is +0.05, with z along the axis of Vzz. These counts move charge from anions to cations, so they compare only between sites with like neighbours, and to about 0.03 electron. A positive imbalance makes Vzz more positive, but uneven p orbitals, which aren't counted, often outweigh it.", "The isomer shift is against a source in Pt, from the density at the nucleus by a straight line that is fitted to the measured shifts of 12 sites. It misses those by nearly a fifth of their range, so the shift isn't given as a value."]}, "run_times": {"this_property": ["r²SCAN single point with electric field gradients (8 atoms, 2,916 k-points): 65 s on 4 vCPUs (Intel Xeon).", "r²SCAN single point with electric field gradients on a coarser k-mesh as a check (8 atoms, 1,372 k-points): 46 s on 4 vCPUs (Intel Xeon).", "r²SCAN single point (8 atoms, 784 k-points): 21 s on 4 vCPUs (AMD EPYC).", "Together these used 8.8 vCPU-minutes."]}}